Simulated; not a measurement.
{"formula": "WNi3Rh4", "space_group": "Pmma", "property": "plasma frequency and Fermi velocity", "method": {"name": "r²SCAN", "program": "The DFT code and BoltzTraP2 26.3.1", "known_error": "In our tests on 28 metals, its plasma frequencies missed the measured ones by 13% in the median and were mostly too high, most of all in the magnets Fe and FeSn, at 1.7 and 2.6 times the measured."}, "notes": ["BoltzTraP2 interpolated the bands from 8415 irreducible k-points. The sums over the Fermi surface are at 300 K, without spin–orbit coupling. The plasma frequency is Drude's, unscreened. All electrons are taken to have one mean free path λ, which isn't calculated. Correlations that make electrons heavier are left out.", "These are the figures of the magnetic order that is given, and can change much with that order.", "The remaining notes are on the crystal's structure and ground state.", "r²SCAN can give a metal moments that are too large, or that the real one lacks, and can choose the wrong order."], "structure": {"cell": {"a": 8.52, "b": 5.391, "c": 4.482}, "sites": [["W", "2a", 0, 0, 0], ["Ni", "2b", 0, 0.5, 0], ["Ni", "2e", 0.25, 0, 0.3597], ["Ni", "2f", 0.25, 0.5, 0.3495], ["Rh", "4h", 0, 0.252, 0.5], ["Rh", "4k", 0.25, 0.2586, 0.8624]], "relaxed_in": "r²SCAN", "starting_structure": "a calculated one from the Alexandria database"}, "values": {"plasma_frequency_eV": 3.58, "rms_fermi_velocity_1e5_m_per_s": 2.5, "resistivity_times_mean_free_path_1e-16_ohm_m2": 10.7, "lowest_plasma_frequency_eV": 3.27, "highest_plasma_frequency_eV": 3.97, "resistivity_times_mean_free_path_along_best_axis_1e-16_ohm_m2": 9.18, "resistivity_times_mean_free_path_along_worst_axis_1e-16_ohm_m2": 12.5, "spin_polarisation_of_current_percent": 1}, "ground_state": {"method": "r²SCAN", "program": "dft", "energy_above_hull_meV_per_atom": 81, "magnetic_order": "ferromagnetic"}, "notes_on_the_results": {"notes": ["The plasma frequency is 3.97 eV along b, 3.46 along a and 3.27 along c, with a root mean square of 3.58.", "The resistivity times λ is 9.18 × 10⁻¹⁶ Ω m² along b, 11.0 along a and 12.5 along c, with a harmonic mean of 10.7.", "The mean plasma frequency is 2.54 eV for the majority spin and 2.52 eV for the minority spin, which add in squares. In these sums the two spins have 0.29 and 0.72 states per eV and atom, with root-mean-square velocities of 3.33 and 2.08 × 10⁵ m/s. With one relaxation time, the current's spin polarisation is 1%, in favour of the majority spin."]}, "run_times": {"this_property": ["r²SCAN single point with band energies, 58 runs (16 atoms, 450 k-points, spin-polarised): from 45 s (bands at 160 k-points) to 5.0 min (bands at 290 k-points) on 16 vCPUs, summing to 1.7 h.", "BoltzTraP2, band interpolation and Boltzmann transport, 5 runs (16 atoms): from 7 s (27 bands, 72 irreducible k-points) to 87 s (30 bands, 3,000 irreducible k-points) on 4 vCPUs (AMD EPYC), summing to 2.2 min.", "BoltzTraP2, band interpolation and Boltzmann transport (16 atoms, 30 bands, 8,415 irreducible k-points): 4.6 min on 32 vCPUs (AMD EPYC).", "Together these used 29 vCPU-hours."]}}